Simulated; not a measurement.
{"formula": "TlScGeI6", "space_group": "P312", "property": "spin–orbit splittings at the band edges", "method": {"name": "r²SCAN with spin–orbit coupling", "program": "dft", "known_error": "In our tests on 11 semiconductors with no atom heavier than tellurium, r²SCAN's split-off energies were typically 5% under the measured ones (in Carrier and Wei, arXiv:cond-mat/0403409), while its gaps are usually too narrow, and its spin splittings have had only one test against measurement (Sakano et al., arXiv:1205.3005)."}, "notes": ["The bands, and so the gap, were made self-consistent with spin–orbit coupling, with no atom moved.", "Coordinates of k are in the reciprocal axes of the conventional cell.", "The remaining notes are on the crystal's structure and ground state.", "The gap of a halide in r²SCAN+rVV10 is typically 25 to 35% too narrow, by our tests.", "With spin–orbit coupling a gap in r²SCAN+rVV10 is usually too narrow, so it needn't be nearer the real one than the gap without."], "values": {"r²SCAN_gap_without_the_coupling_eV": 2.22, "r²SCAN_gap_with_the_coupling_eV": 2.07, "valence_top_at": "near k = (0, 0, 0.17)", "conduction_bottom_at": "near k = (0.42, −0.21, 0.42)", "valence_spin_splitting_meV": 170, "valence_spin_splitting_coefficient_α_eV_Å": 0.66, "conduction_spin_splitting_meV": 42}, "structure": {"cell": {"a": 7.559, "c": 7.305}, "sites": [["Tl", "1a", 0, 0, 0], ["Sc", "1d", "1/3", "2/3", 0.5], ["Ge", "1f", "2/3", "1/3", 0.5], ["I", "6l", 0.0088, 0.3728, 0.7308]], "relaxed_in": "r²SCAN+rVV10", "starting_structure": "a calculated one from the Alexandria database"}, "ground_state": {"method": "r²SCAN+rVV10", "program": "dft", "energy_above_hull_meV_per_atom": 35, "magnetic_order": "none"}, "notes_on_the_results": {"notes": ["Without the coupling, neither edge is a threefold level that lies clear of the other bands, so no split-off energy is given.", "Spins at the valence edge: the band's two branches lie 172 meV apart. The edge lies 0.143 Å⁻¹ from Γ, where time reversal makes them meet, and 66 meV higher than the band there. Near Γ they part by 2αk, with a linear coefficient α of 0.66 eV Å in every direction. The spins point towards the point or away from it, in a radial pattern, one way where k lies along [0 0 1] and the other way where it lies across that. Their component along any one axis makes up at most 36% of their squared length, with each direction of k weighted by its splitting squared. Rashba's pattern makes up 0% of the spins' squared length, with the same weights.", "Spins at the conduction edge: the band's two branches lie 42 meV apart. The edge is a valley away from the k-points at which time reversal makes them meet, so it has no linear coefficient. Of such points the band comes nearest to the edge at L, 65 meV higher, near which its branches part by 2αk, with α of 0.21 eV Å roughly along [0 2 1], 0.08 along [2 1 0], and next to nothing at right angles to both."]}, "run_times": {"this_property": ["r²SCAN single point, 2 runs (9 atoms): 14 s (36 k-points) and 17 s (5×5×5 k-mesh) on 4 vCPUs (Intel Xeon).", "r²SCAN single point with band energies, 3 runs (9 atoms, 36 k-points): from 10 s (bands at 6 k-points) to 34 s (bands at 39 k-points) on 4 vCPUs (Intel Xeon), summing to 64 s.", "r²SCAN+SOC single point with band energies (9 atoms, 36 k-points, with a search for the band edges over many further k-points): 47 s on 16 vCPUs (Intel Xeon).", "Together these used 19 vCPU-minutes."]}}